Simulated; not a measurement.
{"formula": "La4CoCl5", "space_group": "C2/m", "property": "electric field gradients and quadrupole couplings", "method": {"name": "r²SCAN+rVV10", "program": "dft", "known_error": "In our tests on 74 crystals, 83 quadrupole couplings of various elements lay typically 10% from the measured ones, and within 25% four times in five, though small ones can be far off."}, "notes": ["The gradients are for atoms at rest. Vzz is the tensor's principal value of largest size. A coupling is the size of eQVzz/h, for the isotope's tabulated quadrupole moment Q (Stone, IAEA, INDC(NDS)-0833, 2021). A site's number counts its element's sites in the structure's order."], "caution": "Some of these results are doubtful; see the notes after them.", "structure": {"cell": {"a": 17.016, "b": 4.635, "c": 7.814, "beta": 123.44}, "sites": [["La", "4i", 0.147, 0, 0.0419], ["La", "4i", 0.4358, 0, 0.6834], ["Co", "2a", 0, 0, 0], ["Cl", "2c", 0, 0, 0.5], ["Cl", "4i", 0.2609, 0, 0.6676], ["Cl", "4i", 0.3597, 0, 0.1963]], "relaxed_in": "r²SCAN+rVV10", "starting_structure": "a calculated one from the Alexandria database"}, "values": {"sites": {"La1": {"Vzz_1e21_V_per_m2": -10.0, "asymmetry": 0.58, "isotope": "139La", "quadrupole_coupling_size_MHz": 49.8, "highest_NQR_line_MHz": 10.3}, "La2": {"Vzz_1e21_V_per_m2": 10.4, "asymmetry": 0.25, "isotope": "139La", "quadrupole_coupling_size_MHz": 51.9, "highest_NQR_line_MHz": 11.0}, "Co": {"Vzz_1e21_V_per_m2": 24.9, "asymmetry": 0.06, "isotope": "59Co", "quadrupole_coupling_size_MHz": 253, "highest_NQR_line_MHz": 54.2}, "Cl1": {"Vzz_1e21_V_per_m2": -4.79, "asymmetry": 0.14, "Vzz_axis": "at 78° to its shortest bond (to La)", "isotope": "35Cl", "quadrupole_coupling_size_MHz": 9.46, "highest_NQR_line_MHz": 4.75}, "Cl2": {"Vzz_1e21_V_per_m2": -2.18, "asymmetry": 0.3, "Vzz_axis": "at 49° to its shortest bond (to La)", "isotope": "35Cl", "quadrupole_coupling_size_MHz": 4.3, "highest_NQR_line_MHz": 2.18}, "Cl3": {"Vzz_1e21_V_per_m2": 3.01, "asymmetry": 0.82, "Vzz_axis": "at 66° to its shortest bond (to La)", "isotope": "35Cl", "quadrupole_coupling_size_MHz": 5.95, "highest_NQR_line_MHz": 3.29}}}, "ground_state": {"method": "r²SCAN+rVV10", "program": "dft", "energy_above_hull_meV_per_atom": 22, "magnetic_order": "none"}, "notes_on_the_results": {"notes": ["By Löwdin's projections, Cl1's p orbital along the axis of Vzz holds 1.89 electrons, and the two across it 1.80 each on average; Cl2's p orbital along the axis of Vzz holds 1.83 electrons, and the two across it 1.80 each on average; Cl3's p orbital along the axis of Vzz holds 1.77 electrons, and the two across it 1.81 each on average. These counts move charge from anions to cations, so they compare only between sites with like neighbours, and to about 0.03 electron. In our tests an imbalance of under 0.2 electron followed the gradient poorly.", "Where the asymmetry is near 1, Vzz's sign and axis say little.", "The remaining notes are on the crystal's structure and ground state.", "The crystal's relaxation moved far from the starting structure.", "In r²SCAN+rVV10, a gap as narrow as this crystal's is often half the real one, or less."]}, "run_times": {"this_property": ["r²SCAN+rVV10 single point with electric field gradients (10 atoms, 160 k-points): 22 s on 16 vCPUs (Intel Xeon).", "r²SCAN+rVV10 single point (10 atoms, 160 k-points): 9 s on 16 vCPUs (AMD EPYC).", "Together these used 8.3 vCPU-minutes."]}}